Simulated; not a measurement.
{"formula": "Ti6ZnGa", "space_group": "P4/mmm", "property": "magnetic ground state among collinear orders", "method": {"name": "r²SCAN", "program": "dft", "known_error": "On metals with no moment on V to Ni or in an f shell in our tests, it told rightly whether a magnet has a net moment or is an antiferromagnet in 4 of 7, gave moments to 7 of 18 that have no magnetic order, and made weak magnets' moments several times too large. Its competing phases and elements may have used any of our builds. Put on one zero, their energies agreed within 0.13 meV per atom in nine of ten, but about one magnetic run in fifty ended in another state."}, "notes": ["The moments are spins alone, and a site's is that within a sphere whose radius is about 0.4 of its atom's shortest bond.", "A label such as Ti3 counts that element's sites, in the structure's order.", "r²SCAN can give a metal moments that are too large, or that the real one lacks, and can choose the wrong order."], "caution": "Some of these results are doubtful; see the notes after them.", "structure": {"cell": {"a": 4.026, "c": 7.979}, "sites": [["Ti", "1a", 0, 0, 0], ["Ti", "1b", 0, 0, 0.5], ["Ti", "4i", 0, 0.5, 0.2505], ["Zn", "1c", 0.5, 0.5, 0], ["Ga", "1d", 0.5, 0.5, 0.5]], "relaxed_in": "r²SCAN", "starting_structure": "a calculated one from the Alexandria database"}, "values": {"magnetic_order": "antiferromagnetic", "kind_of_order_is_decided_in_this_method": true, "net_moment_μB_per_formula_unit": 0.0, "site_moments_μB": {"Ti3": [0.58, -0.58]}, "list_of_orders": [{"order": "the ground state's order (spins opposed in all of the Ti3–Ti3 pairs at 2.83 Å and 1/3 at 4.00 Å)", "energy_meV_per_magnetic_atom": -12.3}, {"order": "spins opposed in none of the Ti3–Ti3 pairs at 2.83 Å and 1/3 at 4.00 Å (0.3 μB on Ti)", "energy_meV_per_magnetic_atom": -0.3}, {"order": "no moments", "energy_meV_per_magnetic_atom": 0}]}, "ground_state": {"method": "r²SCAN", "program": "dft", "energy_above_hull_meV_per_atom": 10}, "notes_on_the_results": {"notes": ["By their coarse meshes of k-points, the list's energies can be several meV off.", "Spins are opposed in all of the Ti3–Ti3 pairs at 2.85 Å and in all at 3.98 Å. The spins form alternating (101) layers, 1.8 Å apart.", "This is the lowest state found from ten collinear starts. The list's distances and energies, per magnetic atom, are from rougher runs with fewer k-points, on the structure relaxed from parallel spins. With the two compared states relaxed and with the full k-points, this state lies 13.9 meV per magnetic atom below the state without moments. The atoms that count as magnetic here are 2/3 of the Ti."]}}